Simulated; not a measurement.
{"formula": "Na3IO4", "space_group": "Pmn2_1", "property": "refractive index and optical absorption", "method": {"name": "r²SCAN by independent particles, moved to HSE06's gap, without excitons, local fields, phonons or spin–orbit coupling", "program": "dft", "known_error": "In our tests on 54 crystals with direct gaps over 1.2 eV, it missed the refractive index measured below the gap by 3% on average, while Abbe numbers were about a quarter too high, and absorption near the edge was often only half the measured."}, "notes": ["Local fields, which are strong in a molecule or a molecular ion, would lower the index most along its bonds, and can halve the birefringence. If p, d or f levels of I form a band edge, spin–orbit coupling mixes them, which can brighten a weak or forbidden transition, though not one that parity forbids, and can shrink the spread between polarisations.", "The onsets share the error of HSE06's gap. In our tests on 150 semiconductors to which it gave 1 to 4 eV, HSE06 missed the measured gap by 0.3 eV on average, and was up to about 1 eV too narrow in ionic ones.", "Coordinates of k are in the reciprocal axes of the conventional cell.", "The remaining notes are on the crystal's structure and ground state.", "The gap in r²SCAN is typically 20 to 30% too narrow, by our tests."], "values": {"refractive_index_at_long_wavelengths": 1.84, "electronic_permittivity": 3.4, "refractive_index_at_589_nm": 1.9, "refractive_index_at_589_nm_by_polarisation": {"along a": 2.01, "along b": 1.85, "along c": 1.84}, "birefringence_at_long_wavelengths": 0.161, "birefringence_at_589_nm": 0.165, "abbe_number": 17, "onset_of_direct_absorption_at_1_per_μm_eV": 3.23, "onset_above_band_gap_eV": 0.01, "onset_of_direct_absorption_at_10_per_μm_eV": 4.07, "direct_absorption_at_589_nm_per_μm": 0, "efficiency_of_an_ideal_solar_cell_0.5_μm_thick_by_direct_absorption_percent": 2.6}, "structure": {"cell": {"a": 9.038, "b": 4.885, "c": 4.894}, "sites": [["Na", "2a", 0, 0.24, 0], ["Na", "4b", 0.2499, 0.2508, 0.4964], ["I", "2a", 0, 0.7584, 0.4851], ["O", "2a", 0, 0.1376, 0.5106], ["O", "2a", 0, 0.7265, 0.107], ["O", "4b", 0.2176, 0.7538, 0.4896]], "relaxed_in": "r²SCAN", "starting_structure": "a calculated one from the Alexandria database"}, "ground_state": {"method": "r²SCAN", "program": "dft", "energy_above_hull_meV_per_atom": 54, "magnetic_order": "none"}, "notes_on_the_results": {"notes": ["Every transition is moved up by 0.84 eV, which makes the least direct gap 3.23 eV, as in HSE06. That is also its band gap.", "The transition across r²SCAN's least direct gap, at the zone-boundary point k = (0, 0.5, 0.5), is weak: its Kane energy 2|p|²/m is 0.46 eV, as a mean over polarisations (0.00 along a, 0.68 along b and 0.71 along c). Several states lie at each end, and the Kane energy is summed over those at one end. The first transition at that point whose mean Kane energy is 1 eV or more lies 1.70 eV higher.", "Some polarisation reaches 1 per μm at 3.23 eV, and at 4.00 eV all of them do, a spread of 0.76 eV. By axis, it is first reached at 4.00 eV along a, 3.23 eV along b and 3.23 eV along c.", "Up to 10 eV, the mean ε₂, smoothed by 0.1 eV, has peaks of 1.2 at 4.2 eV, 1.4 at 5.0 eV, 6.6 at 6.9 eV and 2.6 at 8.6 eV."]}, "run_times": {"this_property": ["HSE06 single point with band energies (16 atoms, 75 k-points, bands at 8 k-points): 30 s on 16 vCPUs (Intel Xeon).", "r²SCAN single point with independent-particle optics (16 atoms, 72 k-points, 116 bands, k·p interpolation between the k-points): 71 s on 4 vCPUs (Intel Xeon).", "r²SCAN single point with independent-particle optics (16 atoms, 72 k-points, 1 k-point for the optics, 23 empty bands): 32 s on 4 vCPUs (Intel Xeon).", "Together these used 15 vCPU-minutes."]}}